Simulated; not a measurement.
{"formula": "BaMg2IrGe", "space_group": "P4/mmm", "property": "electric field gradients and quadrupole couplings", "method": {"name": "r²SCAN", "program": "dft", "known_error": "These runs use the DFT code's usual PAW data, as the ground state did."}, "notes": ["The gradients are for atoms at rest. Vzz is the tensor's principal value of largest size. A coupling is the size of eQVzz/h, for the isotope's tabulated quadrupole moment Q (Stone, IAEA, INDC(NDS)-0833, 2021).", "Spin–orbit coupling is left out, which can move the gradients at and beside Ir. In our tests it moved some heavy elements' by next to nothing, and Bi's in Bi₂Se₃ by over half.", "The gradients are those of the magnetic state, whose order, uneven filling of the orbitals or slight distortion can give a site a gradient or an asymmetry that the structure's symmetry forbids. Where it makes a site's atoms differ, the largest is given. An NQR line leaves out the hyperfine field of that order, which would split it."], "caution": "Some of these results are doubtful; see the notes after them.", "structure": {"cell": {"a": 5.089, "c": 4.764}, "sites": [["Ba", "1a", 0, 0, 0], ["Mg", "2e", 0, 0.5, 0.5], ["Ir", "1d", 0.5, 0.5, 0.5], ["Ge", "1c", 0.5, 0.5, 0]], "relaxed_in": "r²SCAN", "starting_structure": "a calculated one from the Alexandria database"}, "values": {"sites": {"Ba": {"Vzz_1e21_V_per_m2": -2.75, "asymmetry": 0.0, "isotope": "137Ba", "quadrupole_coupling_size_MHz": 15.7, "highest_NQR_line_MHz": 7.84}, "Mg": {"Vzz_1e21_V_per_m2": -4.96, "asymmetry": 0.42, "isotope": "25Mg", "quadrupole_coupling_size_MHz": 23.9, "highest_NQR_line_MHz": 6.93}, "Ir": {"Vzz_1e21_V_per_m2": -4.62, "asymmetry": 0.0, "Vzz_axis": "along c (towards a neighbouring Ge)", "isotope": "191Ir", "quadrupole_coupling_size_MHz": 91.2, "highest_NQR_line_MHz": 45.6}, "Ge": {"Vzz_1e21_V_per_m2": -23.8, "asymmetry": 0.0, "isotope": "73Ge", "quadrupole_coupling_size_MHz": 113, "highest_NQR_line_MHz": 18.8}}}, "ground_state": {"method": "r²SCAN", "program": "dft", "energy_above_hull_meV_per_atom": 115, "magnetic_order": "ferromagnetic"}, "notes_on_the_results": {"notes": ["By Löwdin's projections in the DFT code, Ir's d orbitals hold 8.46 electrons, and dxy + dx²−y² − (dxz + dyz)/2 − dz² is +0.43, with z along the axis of Vzz. These counts move charge from anions to cations, so they compare only between sites with like neighbours, and to about 0.03 electron. A positive imbalance makes Vzz more positive, but uneven p orbitals, which aren't counted, often outweigh it.", "The gradient at Ir is less sure than the known error says.", "At Ba, Mg and Ge, a coarser mesh of k-points may change the gradient by up to a quarter, or by 0.04 × 10²¹ V/m² where it is small.", "The remaining notes are on the crystal's structure and ground state.", "DFT often gives a metal weak moments that the real one lacks, so this one's may not be real."]}, "run_times": {"this_property": ["r²SCAN single point with electric field gradients (5 atoms, 3,168 k-points, spin-polarised): 97 s on 4 vCPUs (Intel Xeon).", "r²SCAN single point with electric field gradients on a coarser k-mesh as a check (5 atoms, 1,458 k-points, spin-polarised): 41 s on 4 vCPUs (Intel Xeon).", "r²SCAN single point (5 atoms, 686 k-points, spin-polarised): 82 s on 4 vCPUs (Intel Xeon).", "Together these used 15 vCPU-minutes."]}}